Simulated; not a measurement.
{"formula": "HfPd2Zn3", "space_group": "P6/mmm", "property": "Bader charges", "method": {"name": "r²SCAN, with Bader's analysis of the density", "program": "our DFT code", "known_error": "In our tests on over 100 crystals, our DFT code's and VASP's mean charges of an element differed by 0.01 e in the median, and by about 0.3 e at most, in perchlorates, where our DFT code's match a calculation with all the electrons."}, "notes": ["A Bader charge is not an oxidation state: in a salt it's usually smaller, and in an alloy it also counts how the atoms share the space.", "Our own script averages the atoms' charges, and gives any maximum of the density on a bond between two like atoms of a non-metal or metalloid to those atoms.", "Electrons between the atoms, as in an electride, count as an atom's unless the density has a maximum there.", "The values leave out spin–orbit coupling."], "values": {"mean_charges_e": {"Hf": 1.67, "Pd": -0.94, "Zn": 0.07}, "mean_basin_volumes_Å3": {"Hf": 16.3, "Pd": 18.3, "Zn": 13.7}}, "structure": {"cell": {"a": 5.013, "c": 4.325}, "sites": [["Hf", "1a", 0, 0, 0], ["Pd", "2c", "1/3", "2/3", 0], ["Zn", "3g", 0.5, 0, 0.5]], "relaxed_in": "r²SCAN", "starting_structure": "a calculated one from the Alexandria database"}, "ground_state": {"method": "r²SCAN", "program": "our DFT code", "energy_above_hull_meV_per_atom": 36, "magnetic_order": "none"}, "run_times": {"this_property": ["Our DFT code, r²SCAN single point with Bader charges (6 atoms, 1,200 k-points): 50 s on 4 vCPUs (Intel Xeon)."]}}